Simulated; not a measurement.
{"formula": "BaSrO2", "space_group": "R-3m", "property": "Seebeck coefficient against doping and temperature", "of": {"carriers": "holes"}, "method": {"name": "Boltzmann equation at a constant relaxation time, on r²SCAN's bands with spin–orbit coupling", "program": "The DFT code and BoltzTraP2 26.3.1"}, "notes": ["BoltzTraP2 interpolated the bands from 326 k-points that symmetry leaves distinct, and misses further points near the edges by about 1 meV.", "Each mass is that of one parabolic band with as many holes and the same conductivity or Seebeck coefficient.", "The values without an axis are for grains of all orientations side by side.", "While one sign of carrier conducts, the coefficient depends on how the relaxation time changes with energy, and not on its length. The second set of values has scattering in proportion to the density of states, which in doped crystals missed measurements by more, nearly always falling short, and sometimes had the wrong sign.", "Doping only moves the Fermi level in the static crystal's bands, which is crude at 10²¹ per cm³. Phonon drag and polarons are left out, and whether the crystal can be so doped or so heated isn't calculated.", "The remaining notes are on the crystal's structure and ground state.", "The gap in r²SCAN is typically 20 to 30% too narrow, by our tests."], "caution": "Some of these results are doubtful; see the notes after them.", "structure": {"cell": {"a": 3.775, "c": 18.621}, "sites": [["Ba", "3a", 0, 0, 0], ["Sr", "3b", 0, 0, 0.5], ["O", "6c", 0, 0, 0.2448]], "relaxed_in": "r²SCAN", "starting_structure": "a calculated one from the Materials Project"}, "values": {"net_doping_per_cm3": [1e+18, 1e+19, 1e+20, 1e+21], "seebeck_coefficient_microvolt_per_K": {"300 K": [752, 555, 362, 196], "600 K": [885, 687, 490, 298], "900 K": [938, 739, 541, 345]}, "seebeck_coefficient_with_scattering_by_density_of_states_microvolt_per_K": {"300 K": [622, 424, 234, 87], "600 K": [772, 574, 377, 195], "900 K": [864, 666, 468, 278]}, "seebeck_coefficient_by_axis_microvolt_per_K": {"a": {"300 K": [757, 560, 366, 198], "600 K": [887, 689, 491, 299], "900 K": [938, 740, 542, 345]}, "c": {"300 K": [743, 545, 353, 191], "600 K": [882, 684, 486, 295], "900 K": [937, 739, 541, 344]}}, "conductivity_over_relaxation_time_1e18_per_ohm_m_s": {"300 K": [0.014, 0.14, 1.4, 13], "600 K": [0.011, 0.11, 1.1, 11], "900 K": [0.0092, 0.092, 0.92, 9.0]}, "conductivity_over_relaxation_time_by_axis_1e18_per_ohm_m_s": {"a": {"300 K": [0.014, 0.14, 1.4, 13], "600 K": [0.011, 0.11, 1.1, 11], "900 K": [0.0093, 0.093, 0.93, 9.2]}, "c": {"300 K": [0.015, 0.15, 1.4, 13], "600 K": [0.011, 0.11, 1.1, 10], "900 K": [0.0088, 0.088, 0.88, 8.7]}}, "fermi_level_below_the_valence_band_top_eV": {"300 K": [-0.15, -0.09, -0.03, 0.05], "600 K": [-0.38, -0.26, -0.14, -0.02], "900 K": [-0.64, -0.46, -0.28, -0.1]}, "conductivity_mass_in_electron_masses": {"300 K": [2.0, 2.0, 2.0, 2.1], "600 K": [2.6, 2.6, 2.6, 2.7], "900 K": [3.1, 3.1, 3.1, 3.1]}, "seebeck_mass_in_electron_masses": {"300 K": [7.4, 7.5, 7.7, 9.3], "600 K": [10, 10, 10, 11], "900 K": [10, 10, 10, 10]}, "highest_power_factor_over_relaxation_time_1e10_W_per_m_K2_s": {"300 K": 50, "600 K": 94, "900 K": 110}, "doping_at_that_power_factor_per_cm3": {"300 K": 1e+21, "600 K": 1e+21, "900 K": 1e+21}, "seebeck_coefficient_at_that_power_factor_microvolt_per_K": {"300 K": 196, "600 K": 298, "900 K": 345}, "gap_of_these_bands_eV": 2.98}, "ground_state": {"method": "r²SCAN", "program": "dft", "energy_above_hull_meV_per_atom": 23, "magnetic_order": "none"}, "notes_on_the_results": {"notes": ["The bands have a gap of 2.98 eV, against a gap of 3.03 eV without spin–orbit coupling.", "Within 0.3 eV of their top, the valence bands have maxima at the zone-boundary point k = (0, 0.5, 1) (3 valleys), at the zone-boundary point k = (0, 0.5, 1) (3 valleys, 0.04 eV lower), at Γ (one valley, 0.10 eV lower), at Γ (one valley, 0.13 eV lower) and further off at other points. Here k is in the reciprocal axes of the conventional cell. Valleys with a barrier of under 15 meV between them count as one.", "The highest power factor is sought among the dopings of 10¹⁷ to 10²¹ per cm³ that give the coefficient the carriers' own sign, and leave the Fermi level within 0.5 eV of the gap. At 300, 600 and 900 K it is still rising at one of those limits.", "The remaining notes are on the crystal's structure and ground state.", "Learned potentials relaxed some other structures of this formula and put them higher, and DFT didn't calculate them, so one may still be lower."], "on_the_method": {"known_error": "In our only tests with gaps over 1 eV in r²SCAN, on three oxides and TiCoSb, whose gaps reach 2.2 eV, it fell short of all 14 measured coefficients, typically by a third."}}, "run_times": {"this_property": ["r²SCAN+SOC single point with band energies, 2 runs (4 atoms, 108 k-points): 15 s (bands at 58 k-points) and 16 s (bands at 74 k-points) on 4 vCPUs (AMD EPYC).", "r²SCAN+SOC single point with band energies (4 atoms, 108 k-points, bands at 222 k-points): 11 s on 16 vCPUs (AMD EPYC).", "BoltzTraP2, band interpolation and Boltzmann transport (4 atoms, 6 bands, 326 irreducible k-points): 7 s on 4 vCPUs (AMD EPYC).", "BoltzTraP2, band interpolation and search for valleys (4 atoms, 6 bands, 326 irreducible k-points): 4 s on 4 vCPUs (AMD EPYC).", "Together these used 5.7 vCPU-minutes."]}}